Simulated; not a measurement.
{"series": "Capture at the levels of B_i in monoclinic HfO₂", "what_changes": "the charge", "about": "These values are gathered from the members' own records, and the series may have further members that aren't given here. A pair of members is compared in the methods that have both. The methods disagree on it if two put it in opposite orders, each by more than any stated margin, and it's otherwise too close to tell if one is within that margin. Signs are counted likewise. A percentage is null where the mean size is within the margin. Agreement between methods doesn't show that they're right.", "quantities": [{"quantity": "the level above the valence band, in eV", "methods_and_checks": ["DFT, in supercells of 120 to 224 sites, with the screened hybrid HSE06, r²SCAN with 1/ε∞ of exact exchange (DD-r²SCAN), the middle-range hybrid HISS and plain r²SCAN. Each has its own band edges and its own curves, along the line between the two charges' minima. A small v is a vacancy. HSE06's levels passed their lab check, missing 55 measured ones, mostly in Si, Ge and GaN, by 0.13 eV on average (10% of the gap), while HISS's and r²SCAN's failed it. HSE06's differences within a host missed by 0.14 eV, nearly their own mean size, its only three in oxides were about 0.4 eV too shallow, and no gate oxide or silicon nitride was checked."], "members": [{"member": "(+1/0)", "note": "0 is never the stable charge.", "HSE06": 5.02, "DD-r²SCAN": 5.45, "HISS": 5.7, "r²SCAN": 4.15}, {"member": "(0/-1)", "note": "0 is never the stable charge. Its own record has further notes.", "HSE06": 4.75, "DD-r²SCAN": 5.28, "HISS": 5.48, "r²SCAN": 3.93}, {"member": "(-1/-2)", "note": "-2 is never the stable charge. Its own record has further notes.", "HSE06": 5.1, "DD-r²SCAN": 5.57, "HISS": 5.82, "r²SCAN": 4.3}], "agreement": {"margin": 0.03, "all methods": {"on_each_member's_sign": {"agree": 3, "disagree": 0}, "on_each_pair's_order": {"agree": 3, "disagree": 0}}, "DD-r²SCAN against HSE06": {"on_each_member's_sign": {"agree": 3, "disagree": 0}, "on_each_pair's_order": {"agree": 3, "disagree": 0}, "mean_difference": 0.477, "mean_absolute_difference_as_percent_of_the_mean_size": 9.6, "mean_absolute_difference_in_changes_between_members_as_percent_of_their_mean_size": 28.6}, "HISS against HSE06": {"on_each_member's_sign": {"agree": 3, "disagree": 0}, "on_each_pair's_order": {"agree": 3, "disagree": 0}, "mean_difference": 0.71, "mean_absolute_difference_as_percent_of_the_mean_size": 14.3, "mean_absolute_difference_in_changes_between_members_as_percent_of_their_mean_size": 14.3}, "r²SCAN against HSE06": {"on_each_member's_sign": {"agree": 3, "disagree": 0}, "on_each_pair's_order": {"agree": 3, "disagree": 0}, "mean_difference": -0.83, "mean_absolute_difference_as_percent_of_the_mean_size": 16.7, "mean_absolute_difference_in_changes_between_members_as_percent_of_their_mean_size": 20.0}}}, {"quantity": "the mean of the two charges' relaxation energies, in eV", "methods_and_checks": ["DFT, in supercells of 120 to 224 sites, with the screened hybrid HSE06, r²SCAN with 1/ε∞ of exact exchange (DD-r²SCAN), the middle-range hybrid HISS and plain r²SCAN. Each has its own band edges and its own curves, along the line between the two charges' minima. A small v is a vacancy. These missed their lab check: 20 in HSE06, mostly in GaN, were too large by 0.17 eV on average (53% of their mean), as an offset and not a factor, though changes within a host were good to 28%."], "members": [{"member": "(+1/0)", "note": "0 is never the stable charge. HSE06's, DD-r²SCAN's, HISS's and r²SCAN's rest on an extended curve.", "HSE06": 1.18, "DD-r²SCAN": 1.33, "HISS": 1.37, "r²SCAN": 1.17}, {"member": "(0/-1)", "note": "0 is never the stable charge. Its own record has further notes.", "HSE06": 1.37, "DD-r²SCAN": 1.41, "HISS": 1.48, "r²SCAN": 1.24}, {"member": "(-1/-2)", "note": "-2 is never the stable charge. Its own record has further notes. HSE06's, DD-r²SCAN's, HISS's and r²SCAN's rest on an extended curve.", "HSE06": 1.44, "DD-r²SCAN": 1.53, "HISS": 1.58, "r²SCAN": 1.42}], "agreement": {"margin": 0.03, "all methods": {"on_each_member's_sign": {"agree": 3, "disagree": 0}, "on_each_pair's_order": {"agree": 3, "disagree": 0}}, "DD-r²SCAN against HSE06": {"on_each_member's_sign": {"agree": 3, "disagree": 0}, "on_each_pair's_order": {"agree": 3, "disagree": 0}, "mean_difference": 0.0933, "mean_absolute_difference_as_percent_of_the_mean_size": 7.0, "mean_absolute_difference_in_changes_between_members_as_percent_of_their_mean_size": 42.3}, "HISS against HSE06": {"on_each_member's_sign": {"agree": 3, "disagree": 0}, "on_each_pair's_order": {"agree": 3, "disagree": 0}, "mean_difference": 0.147, "mean_absolute_difference_as_percent_of_the_mean_size": 11.0, "mean_absolute_difference_in_changes_between_members_as_percent_of_their_mean_size": 30.8}, "r²SCAN against HSE06": {"on_each_member's_sign": {"agree": 3, "disagree": 0}, "on_each_pair's_order": {"agree": 3, "disagree": 0}, "mean_difference": -0.0533, "mean_absolute_difference_as_percent_of_the_mean_size": 4.0, "mean_absolute_difference_in_changes_between_members_as_percent_of_their_mean_size": 46.2}}}, {"quantity": "the classical barrier to capturing an electron, in eV, where the level is in the gap and the curves give one under 2.5", "methods_and_checks": ["DFT, in supercells of 120 to 224 sites, with the screened hybrid HSE06, r²SCAN with 1/ε∞ of exact exchange (DD-r²SCAN), the middle-range hybrid HISS and plain r²SCAN. Each has its own band edges and its own curves, along the line between the two charges' minima. A small v is a vacancy. These missed their lab check: half of 16 in HSE06 were 0.12 to 2.3 eV where the measured activation energy is under 0.09, so a high one doesn't show that the real capture is slow."], "members": [{"member": "(+1/0)", "note": "0 is never the stable charge. HSE06's, DD-r²SCAN's, HISS's and r²SCAN's rest on an extended curve.", "HSE06": 0.02, "DD-r²SCAN": 0.0, "HISS": 0.02, "r²SCAN": 0.09}, {"member": "(0/-1)", "note": "0 is never the stable charge. Its own record has further notes.", "HSE06": 0.03, "DD-r²SCAN": 0.0, "HISS": 0.03}, {"member": "(-1/-2)", "note": "-2 is never the stable charge. Its own record has further notes. DD-r²SCAN's and r²SCAN's rest on an extended curve.", "DD-r²SCAN": 0.04}]}]}